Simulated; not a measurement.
{"material": "amorphous SiO₂/largely crystalline HfO₂ with an oxide layer of 75% U and 25% Al", "family": "dipole layers between amorphous silica and largely crystalline hafnia", "design": {"dopant": "U", "codopant": "Al", "share": 25}, "added_cations_1e14_per_cm2": {"Al": 1.81, "U": 5.44}, "method": "Learned potentials made this structure. NEP89 quenched the two films, and PET-MAD relaxed them, and then, with every mass set to 25 u, melted the middle of the stack at 5000 K, held it at 3200 K for 4.5 ps, cooled it to 1400 K in 9 ps and then to 100 K, and relaxed it. r²SCAN at 500 eV (PAW, Γ point, dipole correction) then relaxed it for up to 12 steps, towards 0.12 eV/Å. Atoms tagged 0 stayed where the potentials put them, and those tagged 2 moved as one body. The undoped stacks' and crystalline oxides' values were calculated beforehand in the DFT code, with the same PAW files. A threshold shift is the vacuum step of a blank, which is the same stack with a layer of HfO₂, less this stack's.", "check_against_measurements": "This method missed its check: for six elements, differences between mean shifts were 0.32 V off, where 0.25 was allowed and predicting no change gives 0.44. That supports a large change's direction, and not its size. The other quantities are unchecked. Measured with Al alone, in other stacks: +40 mV for each 10¹⁴/cm² (Suarez-Segovia et al., IEEE Electron Device Letters), and +0.12 V for 0.56 nm of its oxide (Zheng et al., IEEE Transactions on Electron Devices, 2022). No measured shift was compared for U.", "limits": "There is no silicon channel, gate metal or fixed charge, and the layer was put at the interface by hand. The potentials have no explicit long-range electrostatics. PET-MAD's energies favour large dipoles more than r²SCAN's do, so it probably exaggerates differences between layers. The slab's free faces can set its gap. The melt's height is fixed by an assumed volume for each oxide, which the added thickness mostly repeats.", "note": "This is one small glass. Its step scatters from glass to glass by 0.6 to 1.2 V, depending on the layer, so only the mean of many is a prediction. A state's shares are as the DFT code divides it among the atoms, and another division would give other shares.", "zero_of_the_shifts": "The blank only adds HfO₂ to HfO₂, which should shift nothing, yet its vacuum step lies 0.26 ± 0.05 V from that of the stack with no layer, for an unknown cause. So the zero of these shifts is unsure by about that much, and those from the blank were mostly more negative than the measured ones. This layer's mean shift is negative from the blank and positive from the stack with no layer, so the calculation doesn't show which way it moves a threshold.", "threshold_shift_of_all_cells_V": {"mean": -0.113, "standard_error": 0.063, "cells": 118, "mean_from_the_stack_with_no_layer": 0.161}, "left_out_of_the_mean_because": "the gap was under 0.2 eV", "r2SCAN": {"vacuum_step_hafnia_less_silica_eV": -0.805, "slab_gap_eV": 0.037, "highest_filled_state_shares": {"O": 0.96, "Si": 0.0, "Hf": 0.04, "Al": 0.0, "U": 0.0}, "lowest_empty_state_shares": {"O": 0.08, "Si": 0.0, "Hf": 0.0, "Al": 0.0, "U": 0.92}, "threshold_shift_V": -0.285, "largest_force_left_eV_per_angstrom": 0.401, "dopants": {"Al": {"effective_coordination_number": 4.95, "oxygen_bond_angstrom": 1.869, "share_of_its_oxygens_on_Si": 0.0, "share_of_its_oxygens_on_Hf": 1.0}, "U": {"effective_coordination_number": 3.62, "oxygen_bond_angstrom": 1.956, "share_of_its_oxygens_on_Si": 0.25, "share_of_its_oxygens_on_Hf": 0.54}}, "Si_O_Si_bridges": 42, "oxygens_on_one_Si": 12, "O_O_bonds": 0}, "structure_from_the_learned_potentials": {"cell_angstrom": [10.5, 10.5, 31.0], "elements": "O O O Si O O Si Si O O O O O O Si O O Si Si O O O Si O O Si Si Si Si O O O Si Si O O O O O O O O O Si O Si O O O O O O Si Si Si O Si O Si O Si O O Si O Si Si O O O O O O O Hf Hf O O O Hf O O O Hf O Hf Hf O O O O Hf O Hf O O Hf O Hf O Hf O O Hf O Hf O O O O O O Hf O O O O Hf Hf Hf O O O O O Hf O Hf O O O Hf Hf Hf O O Hf O Hf O O O O O O O O O O O Al O U O U O O U U U Al O O O O O O O U O O O O", "tags": "01010100010011000111100111110000001010000111001100110011100000001111001121211112211112222111111121111222212212222111221122211112121121122122112111111111111111111111111111111", "positions_angstrom": [[1.491, 1.993, 9.099], [2.194, 4.237, 10.388], [9.067, 2.102, 5.593], [4.798, 9.309, 12.055], [9.126, 8.83, 7.75], [4.235, 7.135, 15.92], [10.117, 4.784, 8.474], [3.852, 3.66, 6.762], [1.049, 8.034, 7.817], [4.538, 8.568, 10.623], [8.272, 7.332, 5.75], [5.706, 0.946, 8.32], [7.287, 2.15, 10.069], [0.296, 10.114, 9.358], [5.2, 6.271, 7.376], [8.322, 10.027, 5.555], [3.523, 3.583, 8.322], [0.614, 1.034, 10.059], [2.446, 5.693, 11.055], [9.016, 7.145, 17.012], [9.047, 6.262, 12.135], [2.605, 4.09, 5.85], [10.39, 8.672, 8.753], [1.39, 0.844, 11.461], [8.025, 8.756, 12.196], [8.484, 2.155, 11.181], [7.487, 10.106, 11.592], [4.632, 9.776, 17.599], [1.323, 4.971, 6.224], [8.034, 4.657, 5.947], [4.728, 7.453, 6.371], [4.507, 6.543, 8.824], [7.152, 0.854, 9.071], [3.943, 8.838, 6.666], [2.446, 7.035, 10.105], [4.949, 4.838, 6.672], [9.97, 5.01, 10.048], [9.481, 3.463, 7.771], [6.614, 1.457, 5.874], [8.233, 0.871, 7.852], [0.058, 4.29, 5.484], [7.53, 10.058, 9.95], [3.006, 2.284, 13.085], [3.742, 7.811, 9.467], [1.112, 4.947, 7.852], [1.286, 8.006, 6.205], [9.826, 1.953, 10.328], [3.589, 1.955, 10.58], [4.82, 10.1, 6.24], [6.773, 6.34, 7.638], [8.571, 3.48, 12.094], [10.104, 7.707, 10.042], [9.26, 3.594, 6.153], [5.319, 1.043, 6.73], [2.747, 2.936, 9.579], [1.566, 7.353, 16.051], [2.928, 1.201, 11.908], [9.29, 6.03, 7.835], [9.034, 8.709, 6.126], [0.013, 8.662, 5.476], [8.076, 6.075, 6.754], [2.578, 8.879, 5.816], [1.52, 6.485, 5.727], [8.101, 0.973, 6.229], [5.953, 10.429, 11.927], [2.953, 7.44, 16.861], [10.13, 6.386, 10.924], [1.471, 0.044, 21.286], [3.565, 8.89, 8.245], [4.25, 2.17, 6.334], [3.516, 10.257, 12.352], [8.34, 0.87, 12.147], [6.864, 5.237, 24.817], [8.653, 5.542, 14.509], [4.152, 5.474, 24.917], [1.11, 8.866, 19.994], [7.406, 3.638, 16.23], [4.238, 10.287, 20.683], [8.185, 9.157, 18.981], [4.268, 1.572, 24.956], [8.176, 0.123, 24.959], [5.795, 9.704, 16.491], [7.038, 3.901, 21.514], [10.416, 8.509, 16.246], [5.426, 8.898, 18.755], [6.933, 7.165, 24.131], [1.369, 3.43, 23.348], [5.23, 7.187, 25.35], [10.449, 3.355, 24.936], [9.42, 3.108, 20.25], [2.408, 2.225, 15.98], [8.112, 7.508, 13.702], [3.284, 9.189, 22.822], [8.431, 3.066, 17.771], [8.158, 1.415, 22.638], [6.887, 3.912, 18.951], [9.526, 8.945, 24.752], [1.339, 3.418, 21.296], [2.855, 5.873, 19.935], [9.888, 1.693, 17.586], [7.607, 1.903, 20.724], [7.992, 7.923, 25.523], [8.279, 6.047, 22.986], [9.142, 4.974, 24.511], [5.659, 1.821, 23.523], [0.535, 1.657, 20.485], [2.682, 1.981, 23.875], [4.862, 5.262, 23.102], [0.144, 3.233, 14.303], [2.297, 4.887, 24.354], [2.946, 10.364, 25.116], [8.451, 8.878, 23.042], [6.354, 3.743, 23.369], [1.66, 6.113, 21.673], [0.869, 5.418, 19.278], [3.979, 4.214, 19.787], [10.225, 6.634, 24.997], [4.141, 8.801, 24.586], [6.852, 5.728, 20.028], [7.195, 8.506, 17.32], [4.599, 3.522, 25.431], [5.46, 10.382, 25.077], [7.987, 3.162, 24.415], [5.414, 5.178, 14.253], [8.892, 5.946, 19.859], [10.343, 4.916, 20.899], [9.336, 4.833, 17.49], [9.353, 1.666, 24.293], [6.764, 6.47, 18.079], [0.174, 0.217, 24.904], [4.863, 6.576, 20.582], [7.683, 5.618, 16.398], [6.796, 10.482, 23.451], [8.389, 9.009, 20.966], [3.178, 9.032, 17.344], [2.845, 7.215, 24.812], [1.655, 0.085, 23.383], [3.723, 5.597, 11.985], [1.261, 6.692, 23.605], [5.766, 8.636, 23.183], [0.274, 1.671, 22.768], [10.451, 4.914, 22.958], [0.803, 8.661, 23.719], [1.008, 10.267, 16.017], [2.752, 7.657, 13.508], [9.722, 8.175, 14.423], [6.987, 7.615, 20.867], [1.889, 2.184, 18.937], [7.062, 7.401, 15.424], [8.808, 9.783, 16.769], [10.002, 6.305, 18.365], [0.965, 5.963, 11.83], [4.821, 8.62, 20.903], [7.527, 1.393, 18.647], [4.024, 3.183, 14.746], [6.793, 10.338, 21.341], [4.572, 3.534, 17.081], [9.907, 4.512, 13.3], [1.604, 1.078, 17.307], [4.119, 6.563, 13.91], [8.972, 0.21, 18.355], [9.251, 0.536, 20.317], [5.196, 1.865, 14.806], [0.625, 10.45, 18.799], [5.374, 8.187, 13.07], [4.101, 0.788, 17.897], [5.498, 1.992, 20.344], [3.086, 6.408, 18.076], [4.913, 2.747, 18.731], [0.409, 7.888, 18.366], [10.207, 8.189, 21.093], [2.874, 4.628, 14.654], [2.854, 7.986, 20.189]]}, "structure_after_r2SCAN": {"cell_angstrom": [10.5, 10.5, 31.0], "elements": "O O O Si O O Si Si O O O O O O Si O O Si Si O O O Si O O Si Si Si Si O O O Si Si O O O O O O O O O Si O Si O O O O O O Si Si Si O Si O Si O Si O O Si O Si Si O O O O O O O Hf Hf O O O Hf O O O Hf O Hf Hf O O O O Hf O Hf O O Hf O Hf O Hf O O Hf O Hf O O O O O O Hf O O O O Hf Hf Hf O O O O O Hf O Hf O O O Hf Hf Hf O O Hf O Hf O O O O O O O O O O O Al O U O U O O U U U Al O O O O O O O U O O O O", "tags": "01010100010011000111100111110000001010000111001100110011100000001111001121211112211112222111111121111222212212222111221122211112121121122122112111111111111111111111111111111", "positions_angstrom": [[1.491, 1.993, 9.099], [2.224, 4.302, 10.404], [9.067, 2.102, 5.593], [4.686, 9.364, 12.054], [9.126, 8.83, 7.75], [2.915, 6.876, 16.14], [10.117, 4.784, 8.474], [3.852, 3.66, 6.762], [1.049, 8.034, 7.817], [4.47, 8.613, 10.631], [8.272, 7.332, 5.75], [5.706, 0.946, 8.32], [7.29, 2.089, 10.147], [0.284, 10.118, 9.322], [5.2, 6.271, 7.376], [8.322, 10.027, 5.555], [3.523, 3.583, 8.322], [0.589, 1.03, 10.032], [2.38, 5.739, 11.134], [7.705, 7.05, 17.068], [8.946, 6.168, 12.138], [2.605, 4.09, 5.85], [10.39, 8.672, 8.753], [1.336, 0.762, 11.426], [7.692, 8.483, 12.043], [8.498, 2.041, 11.257], [7.413, 9.954, 11.529], [3.27, 9.592, 17.672], [1.323, 4.971, 6.224], [8.034, 4.657, 5.947], [4.728, 7.453, 6.371], [4.507, 6.543, 8.824], [7.152, 0.854, 9.071], [3.943, 8.838, 6.666], [2.45, 7.036, 10.131], [4.949, 4.838, 6.672], [9.928, 4.988, 10.046], [9.481, 3.463, 7.771], [6.614, 1.457, 5.874], [8.233, 0.871, 7.852], [0.058, 4.29, 5.484], [7.44, 9.996, 9.892], [2.642, 2.31, 13.12], [3.724, 7.808, 9.465], [1.112, 4.947, 7.852], [1.286, 8.006, 6.205], [9.808, 1.94, 10.34], [3.527, 2.019, 10.661], [4.82, 10.1, 6.24], [6.773, 6.34, 7.638], [8.629, 3.331, 12.251], [10.06, 7.693, 10.046], [9.26, 3.594, 6.153], [5.319, 1.043, 6.73], [2.724, 2.976, 9.596], [0.224, 7.222, 16.081], [2.802, 1.242, 11.933], [9.29, 6.03, 7.835], [9.034, 8.709, 6.126], [0.013, 8.662, 5.476], [8.076, 6.075, 6.754], [2.578, 8.879, 5.816], [1.52, 6.485, 5.727], [8.101, 0.973, 6.229], [5.922, 10.397, 11.964], [1.567, 7.243, 16.977], [10.079, 6.354, 10.92], [0.086, -0.068, 21.412], [3.565, 8.89, 8.245], [4.25, 2.17, 6.334], [3.472, 10.351, 12.411], [8.372, 0.651, 12.093], [5.447, 5.079, 24.945], [7.575, 5.55, 14.356], [2.735, 5.316, 25.045], [-0.19, 8.759, 20.14], [6.126, 3.488, 16.423], [2.758, 10.105, 20.69], [6.798, 9.01, 19.096], [2.852, 1.414, 25.084], [6.759, -0.035, 25.087], [4.406, 9.445, 16.54], [5.678, 3.683, 21.678], [9.14, 8.492, 16.478], [4.096, 8.779, 18.859], [5.516, 7.007, 24.258], [-0.047, 3.272, 23.476], [3.813, 7.029, 25.478], [9.033, 3.197, 25.064], [8.015, 2.979, 20.328], [1.181, 2.172, 16.032], [7.036, 7.516, 13.698], [1.882, 9.092, 22.951], [7.13, 3.004, 18.006], [6.751, 1.212, 22.745], [5.46, 3.74, 19.123], [8.109, 8.787, 24.88], [-0.086, 3.275, 21.407], [1.488, 5.726, 20.084], [8.559, 1.582, 17.821], [6.214, 1.795, 20.867], [6.575, 7.765, 25.651], [6.862, 5.89, 23.114], [7.725, 4.816, 24.638], [4.242, 1.663, 23.651], [-0.834, 1.524, 20.581], [1.266, 1.823, 24.002], [3.445, 5.104, 23.23], [-0.865, 3.622, 14.847], [0.881, 4.729, 24.482], [1.53, 10.206, 25.244], [7.034, 8.72, 23.169], [4.937, 3.585, 23.496], [0.264, 5.951, 21.797], [-0.521, 5.306, 19.42], [2.571, 4.017, 20.006], [8.808, 6.476, 25.124], [2.724, 8.643, 24.714], [5.433, 5.638, 19.981], [5.893, 8.344, 17.385], [3.182, 3.364, 25.559], [4.043, 10.224, 25.204], [6.57, 3.004, 24.543], [4.612, 5.052, 14.84], [7.504, 5.829, 19.935], [8.943, 4.798, 21.02], [8.052, 4.735, 17.537], [7.936, 1.508, 24.421], [5.466, 6.291, 18.036], [-1.243, 0.059, 25.032], [3.536, 6.381, 20.522], [6.45, 5.447, 16.298], [5.379, 10.324, 23.578], [7.045, 8.881, 21.09], [1.83, 8.818, 17.466], [1.428, 7.057, 24.94], [0.238, -0.073, 23.511], [3.537, 5.706, 12.228], [-0.155, 6.534, 23.733], [4.35, 8.478, 23.311], [-1.153, 1.524, 22.878], [9.04, 4.77, 23.084], [-0.613, 8.503, 23.847], [-0.269, 10.252, 16.151], [2.396, 7.825, 13.666], [8.469, 8.261, 14.649], [5.593, 7.498, 20.967], [0.649, 2.145, 19.022], [5.808, 7.291, 15.405], [7.478, 9.702, 16.922], [8.648, 6.194, 18.468], [0.888, 6.022, 11.838], [3.535, 8.522, 20.99], [6.152, 1.284, 18.796], [2.955, 3.173, 15.044], [5.345, 10.136, 21.441], [3.123, 3.558, 17.37], [9.376, 4.79, 13.558], [0.324, 1.055, 17.42], [3.587, 6.619, 14.222], [7.541, 0.112, 18.502], [7.895, 0.371, 20.418], [4.007, 1.811, 15.403], [-0.558, 10.37, 18.926], [5.108, 8.194, 13.114], [2.756, 0.615, 17.969], [4.094, 1.804, 20.502], [1.617, 6.218, 18.197], [3.51, 2.59, 18.919], [-0.928, 7.785, 18.494], [8.862, 8.072, 21.188], [1.929, 4.663, 14.553], [1.516, 7.808, 20.373]]}, "run_times": ["melt and quench of 2 cells with the learned potential PET-MAD, 64 runs (173 atoms): 2,999 to 6,741 s each on 4 vCPUs (AMD EPYC, Intel Xeon).", "r²SCAN relaxation, 126 runs (173 atoms): 633 to 6,068 s each on 16 vCPUs (AMD EPYC, Intel Xeon).", "HSE06 single point, 4 runs (173 atoms): 687 to 966 s each on 16 vCPUs (AMD EPYC, Intel Xeon)."]}